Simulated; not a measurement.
{"formula": "Cs3Y3USe8", "space_group": "R-3m", "property": "Bader charges", "method": {"name": "r²SCAN+rVV10, with Bader's analysis of the density", "program": "our DFT code", "known_error": "In our tests on over 100 crystals, our DFT code's and VASP's mean charges of an element differed by 0.01 e in the median, and by about 0.3 e at most, in perchlorates, where our DFT code's match a calculation with all the electrons."}, "notes": ["Sites are numbered by element in the order of the structure's list, and are given only where an element's atoms differ by 0.05 e or more.", "A Bader charge is not an oxidation state: in a salt it's usually smaller, and in an alloy it also counts how the atoms share the space.", "Our own script averages the atoms' charges, and gives any maximum of the density on a bond between two like atoms of a non-metal or metalloid to those atoms.", "The values leave out spin–orbit coupling.", "The remaining notes are on the crystal's structure and ground state.", "A partly filled 5f shell has several states in r²SCAN, and a calculation can end in one that is up to 0.1 eV per atom above the lowest, with another gap and another ranking of the magnetic orders.", "The ground state's moments on uranium are the spins alone, without the orbital moments that spin–orbit coupling brings. The real moments on uranium, and their order, may be quite different, or they may vanish.", "r²SCAN puts the filled 5f levels of uranium too high and the empty ones too low, so the real gap may be much wider than r²SCAN's.", "r²SCAN+rVV10 can choose the wrong magnetic order, or give one to a crystal that really has none."], "caution": "The crystal's structure or ground state is in some doubt; see the notes after the results.", "values": {"mean_charges_e": {"Cs": 0.79, "Y": 1.97, "U": 2.0, "Se": -1.29}, "charges_of_unlike_sites_e": {"Se1": -1.37, "Se2": -1.26}, "mean_basin_volumes_Å3": {"Cs": 37.8, "Y": 15.3, "U": 20.9, "Se": 38.5}}, "structure": {"cell": {"a": 8.354, "c": 25.293}, "sites": [["Cs", "9d", 0.5, 0, 0.5], ["Y", "9e", 0.5, 0, 0], ["U", "3a", 0, 0, 0], ["Se", "6c", 0, 0, 0.2716], ["Se", "18h", 0.1658, 0.8342, 0.0615]], "relaxed_in": "r²SCAN+rVV10", "starting_structure": "a calculated one from the Alexandria database"}, "ground_state": {"method": "r²SCAN+rVV10", "program": "our DFT code", "energy_above_hull_meV_per_atom": 0, "magnetic_order": "ferromagnetic", "kind_of_order_is_decided_in_this_method": false}, "notes_on_the_results": {"notes": ["The basins leave out 4% of the cell, where the density is under 0.001 electrons per bohr³.", "The remaining notes are on the crystal's structure and ground state.", "The magnetic order is undecided, since the lowest states are too close to rank with confidence.", "A distortion to a lower symmetry strains the crystal by up to 0.2% and shifts atoms by up to 0.01 Å, which is averaged out in the structure that is given."]}, "run_times": {"this_property": ["Our DFT code, r²SCAN+rVV10 single point with Bader charges (15 atoms, 84 k-points, spin-polarised): 9.5 min on 16 vCPUs (Intel Xeon)."]}}